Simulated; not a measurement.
{"formula": "Cu2ZnSnSeS3", "space_group": "P1", "property": "surface energy and band edges", "of": {"face": "(0 1 0)", "terminations": ["Cu, with S at 0.66 Å, Cu at 1.29 Å and Se at 1.86 Å beneath it as cut", "S, with Zn at 0.65 Å, S at 1.30 Å and Sn at 1.91 Å beneath it as cut"]}, "method": {"name": "r²SCAN on a slab", "program": "dft"}, "notes": ["The cut breaks 8.9 Cu–S (2.29 to 2.30 Å) and 3.0 Zn–S (2.35 Å) bonds per nm², for the two new faces together.", "The slab's two sides differ, so its energy and stress are their means, and any pair of numbers is in the order of the terminations.", "The slab is bare and stoichiometric. A learned potential (PET-OMat) chose its cut.", "The values leave out spin–orbit coupling.", "The remaining notes are on the crystal's structure and ground state.", "r²SCAN puts Cu's and Ag's filled d levels too high, so such a compound's gap is typically 0.6 to 1.1 eV too narrow, and can close."], "caution": "Some of these results are doubtful; see the notes after them.", "structure": {"cell": {"a": 5.484, "b": 5.479, "c": 6.722, "alpha": 114.16, "beta": 114.22, "gamma": 89.84}, "sites": [["Cu", "1a", 0, 0, 0], ["Cu", "1a", 0.2061, 0.736, 0.4715], ["Zn", "1a", 0.4732, 0.5179, 0.9916], ["Sn", "1a", 0.7311, 0.2601, 0.4845], ["Se", "1a", 0.5979, 0.1151, 0.7468], ["S", "1a", 0.1143, 0.6496, 0.7428], ["S", "1a", 0.3364, 0.3847, 0.2277], ["S", "1a", 0.8604, 0.8702, 0.2272]], "relaxed_in": "r²SCAN", "starting_structure": "a calculated one from the Materials Project", "slab": {"atoms": 40, "thickness_A": 24.5, "surface_cell": {"a": 5.48, "b": 6.71, "gamma": 114.0}}}, "values": {"mean_surface_energy_J_per_m2": null, "ionisation_energy_eV": null, "electron_affinity_eV": null}, "ground_state": {"method": "r²SCAN", "program": "dft", "energy_above_hull_meV_per_atom": 13, "magnetic_order": "none"}, "notes_on_the_results": {"notes": ["As cut, the slab seems to have an electric field inside, from a polar cut or from charge that passes between its sides, and it wasn't relaxed. Another termination of this face needn't have one. Such a field tilts a slab's levels, and makes its energy depend on its thickness. So its figures are unreliable, and none is given as a value."], "on_the_method": {"known_error": "None applies, since it gives no value."}}, "run_times": {"this_property": ["The learned potential PET-OMat, first guess at the structure, which DFT may not use (8 atoms): 6 s on 4 vCPUs (AMD EPYC).", "The learned potential PET-OMat, screening and relaxations of candidate slabs, 6 runs (at most 128 atoms): from 36 s (1 face) to 2.7 min (14 faces) on 16 vCPUs, summing to 7.8 min.", "r²SCAN single point, 40 runs: from 20 s (16 atoms, 105 k-points) to 12 min (80 atoms, 54 k-points, cell with vacuum) on 16 vCPUs (AMD EPYC), summing to 98 min.", "r²SCAN single point, 8 runs: from 34 s (8 atoms, 210 k-points) to 42 s (24 atoms, 9 k-points, cell with vacuum) on 4 vCPUs (AMD EPYC), summing to 5.1 min.", "r²SCAN relaxation in a fixed cell, 6 runs (cell with vacuum): from 55 s (24 atoms, 16 k-points, 5 steps) to 2.1 min (40 atoms, 36 k-points, 5 steps) on 16 vCPUs (AMD EPYC), summing to 8.3 min.", "HSE06 single point with band energies (8 atoms, 100 k-points, bands at 2 k-points): 38 s on 16 vCPUs (AMD EPYC).", "r²SCAN single point with band energies, 2 runs (8 atoms, bands at 1 k-point): 22 s (100 k-points) and 32 s (160 k-points) on 4 vCPUs (AMD EPYC).", "HSE06 single point, 2 runs (24 atoms, 9 k-points, cell with vacuum): 9.5 to 9.9 min each on 16 vCPUs (AMD EPYC).", "Together these used 36 vCPU-hours.", "These runs were for 11 cuts of its faces together."]}}